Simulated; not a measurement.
{"fragment": "Al(C2H5)Cl", "formula": "AlC2H5Cl", "face": "Al₃Ta(110)", "about": "Part of a network of reactions for the thermal atomic layer deposition of Al3Ta on itself. The slab was cut from the crystal at rev-vdW-DF2's lattice (a = 3.846, c = 8.550 Å), and is 8.1 Å thick, with its lowest 57% of atoms held and Al outermost. In rev-vdW-DF2 it had the lowest surface energy of 23 endings of 9 low-index faces that aren't polar, each in its smallest cell, at chemical potentials midway between those of the film's equilibria with its two neighbouring solids. In rev-vdW-DF2's tests of this slab with Cl, CO and an adatom, a finer k-mesh than the energies' moved an energy of adsorption by up to 0.01 eV (0.7%), a wider cell (where the site was the same) by 0.01 eV (0.6%), and more held layers by 0.04 eV (2.3%), where the percentages are of those energies' mean size.", "method": "Plane-wave PAW DFT. rev-vdW-DF2 made the structures and vibrations, from starts that learned potentials proposed, and r²SCAN+rVV10, optB88-vdW and RPBE are single points on those structures. optB88-vdW is close kin to rev-vdW-DF2, so their agreement shows little, and RPBE has no dispersion, so it binds large fragments too weakly. A star marks what is adsorbed. Each fragment is alone in its cell on a clean face, where a film that grows is crowded and rough. Energies are electronic, with no zero-point energy unless they say so. The slab is Al66Ta18, with its lowest 48 atoms held, in a cell of 1.40 nm² by 25 Å, with a dipole correction. Its k-mesh is 2×2 shifted for structures and 3×3 for energies, which are extrapolated from a Gaussian smearing of 0.2 eV. Each energy had a search for lower electronic states. rev-vdW-DF2's also tested for a magnet, and the other methods have spin only where it found one. Free molecules and solids were relaxed in rev-vdW-DF2 too, in cells and meshes of their own, and each method has one cutoff for them and the slab. Atoms count as bonded within 1.22 times the sum of their covalent radii plus 0.1 Å, and hollows of different stacking aren't told apart. Wavenumbers are with the slab held still, so by the reduced mass the stretch of a bond to one of its atoms is too low, by up to about half where that atom is much the lighter.", "search": "The learned potential PET-MAD relaxed 112 starts, which were made by docking it at random sites. It then tried 64 changes to the lowest. Another learned potential relaxed 144 more starts. DFT relaxed 5 of the proposed structures.", "known_errors": ["Against 9 binding energies of H, O and small molecules on Ru, Rh and Ir, derived from measurements, the mean absolute error was 0.33 eV (29% of the mean size) in rev-vdW-DF2, 0.49 (43%) in r²SCAN+rVV10, 0.33 (29%) in optB88-vdW and 0.29 (25%) in RPBE. In rev-vdW-DF2, all of them were too strong. RPBE's error is mostly that of NH₃ and two alkanes, which it binds too weakly or not at all. In rev-vdW-DF2, 7 differences between them of over 0.2 eV (0.61 on average) were 25% off, and 100% had the right sign. So rev-vdW-DF2 missed our pass mark (0.2 eV and 25%, with differences under 50% off and 85% right in sign). Trends between faces are barely tested. No measured case had a halogen, a precursor or a large ligand, or was on Mo or a compound.", "In all 26 whole reactions that were checked against tabulated enthalpies (of metal halides, carbonyls and RuO₄), all four methods put the way from the gaseous precursor to the film too far uphill, by a mean 1.6 to 1.9 eV a molecule (47% to 57% of the mean size). Their spread doesn't show this error, and how it's shared among the steps is unknown.", "A random 75 early fragments were searched again, about three times as hard and from another seed. In rev-vdW-DF2 that found a state over 0.1 eV lower (3% of a mean formation energy) in 6 of them, by at most 0.8 eV. The larger ones among them had had about 50 to 65 starts on PET-MAD, where later ones have 112."], "first_starts_that_became_something_else_on_PET-MAD": {"Al(C2H5)* + Cl*": 1}, "formation_energy_eV": {"reaction": "Al(solid) + 2 CH4(g) + HCl(g) → Al(C2H5)Cl* + 2 H2(g)", "rev-vdW-DF2": -0.74, "r²SCAN+rVV10": -0.69, "optB88-vdW": -0.9, "RPBE": 0.12, "range": "1.02 eV, 167% of their mean size (0.21 eV without RPBE)", "signs": "differ, but only by RPBE's"}, "in_rev-vdW-DF2": {"bonded": "Al to 4 Al and 1 Ta; Cl to 1 Al", "bonds_to_the_slab_Å": {"Al1–Ta(s)": [2.69], "Al1–Al(s)": [2.93, 2.96, 2.98, 3.02], "Cl9–Al(s)": [2.41]}, "own_bonds_Å": {"Al1–C2": 1.98, "C2–H3": 1.11, "C2–H4": 1.1, "C2–C5": 1.54, "C5–H6": 1.1, "C5–H7": 1.1, "C5–H8": 1.1, "Al1–Cl9": 2.36}, "bader_charge_e": -0.32, "bader_charges_e": {"Al1": 1.28, "C2": -0.66, "H3": -0.03, "H4": -0.01, "C5": 0.03, "H6": -0.03, "H7": -0.02, "H8": -0.01, "Cl9": -0.88}, "work_function_eV": {"clean": 4.01, "with_it": 4.06}, "d_band_centre_of_the_bonded_atoms_when_clean_eV": 0.47, "largest_move_of_a_slab_atom_Å": 0.11, "wavenumbers_cm-1": "31 53 57 71 100 139 169 196 234 263 307 580 606 896 929 968 1167 1206 1358 1388 1436 1453 2900 2911 2939 2967 2979", "poses_and_their_eV_above_it_on_the_structures_mesh": [["Al to 4 Al and 1 Ta; Cl to 1 Al", 0.0], ["Al to 4 Al and 1 Ta; Cl to 1 Al", 0.02]], "structure_Å": "Al1 0.00 0.00 1.46; C2 -0.99 -0.67 3.05; H3 -1.29 -1.72 2.89; H4 -0.28 -0.67 3.90; C5 -2.23 0.18 3.38; H6 -2.96 0.17 2.56; H7 -1.96 1.24 3.57; H8 -2.74 -0.19 4.29; Cl9 1.41 1.61 2.43; Ta(s) 0.08 -0.02 -1.23; Al(s) 1.47 -2.20 0.01; Al(s) -1.32 2.14 -0.05; Al(s) -1.30 -2.22 -0.05; Al(s) 1.50 2.15 0.09"}, "run_times": ["a search for a fragment's poses with the learned potential PET-MAD (93 atoms): 607 s on 16 vCPUs (AMD EPYC).", "relaxations with a learned potential, and not DFT (93 atoms): 44 s on one shared H100.", "rev-vdW-DF2 relaxation of a slab, 6 runs (84 to 93 atoms): 35 to 425 s each on 16 vCPUs (AMD EPYC, Intel Xeon).", "rev-vdW-DF2 single point on a slab, with a search for lower electronic states, 3 runs (84 to 93 atoms): 18 to 240 s each on 16 vCPUs (AMD EPYC).", "r²SCAN+rVV10 single point on a slab, with a search for lower electronic states, 2 runs (84 to 93 atoms): 126 to 509 s each on 16 vCPUs (AMD EPYC, Intel Xeon).", "optB88-vdW single point on a slab, with a search for lower electronic states, 2 runs (84 to 93 atoms): 29 to 46 s each on 16 vCPUs (AMD EPYC).", "RPBE single point on a slab, with a search for lower electronic states, 2 runs (84 to 93 atoms): 28 to 63 s each on 16 vCPUs (AMD EPYC, Intel Xeon).", "rev-vdW-DF2 force constants of an adsorbate by finite differences in the DFT code, 2 runs (93 atoms): 585 to 1,260 s each on 16 vCPUs (AMD EPYC, Intel Xeon)."]}